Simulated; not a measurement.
{"formula": "Pd2O3", "space_group": "C2/m", "property": "magnetic ground state among collinear orders", "method": {"name": "r²SCAN", "program": "dft", "known_error": "On oxides and halides that come out as metals without a U in our tests, it told rightly whether a magnet has a net moment or is an antiferromagnet in 25 of 44, and gave moments to 32 of 38 that have no magnetic order. Its competing phases and elements may have used any of our builds. Put on one zero, their energies agreed within 0.13 meV per atom in nine of ten, but about one magnetic run in fifty ended in another state."}, "notes": ["The moments are spins alone, and a site's is that within a sphere whose radius is about 0.4 of its atom's shortest bond.", "A label such as Pd3 counts that element's sites, in the structure's order.", "Without a U, r²SCAN can turn an insulating oxide or halide with moments into a metal.", "r²SCAN can give a metal moments that are too large, or that the real one lacks, and can choose the wrong order."], "caution": "Some of these results are doubtful; see the notes after them.", "values": {"magnetic_order": "antiferromagnetic", "kind_of_order_is_decided_in_this_method": true, "net_moment_μB_per_formula_unit": 0.0, "site_moments_μB": {"Pd3": [0.38, -0.38], "O1": [0.04, -0.04], "O2": [0.1, -0.1]}, "list_of_orders": [{"order": "spins opposed in none of the Pd3–Pd3 pairs at 3.08 Å, all at 3.45 Å and all at 6.07 Å", "energy_meV_per_magnetic_atom": -39}, {"order": "the ground state's order (spins opposed in none of the Pd3–Pd3 pairs at 3.08 Å, all at 3.45 Å and none at 6.07 Å)", "energy_meV_per_magnetic_atom": -39}, {"order": "spins opposed in half of the Pd3–Pd3 pairs at 3.08 Å, 3/4 at 3.45 Å and all at 6.07 Å", "energy_meV_per_magnetic_atom": -21}, {"order": "spins opposed in all of the Pd3–Pd3 pairs at 3.08 Å, half at 3.45 Å and all at 6.07 Å", "energy_meV_per_magnetic_atom": -8.5}, {"order": "parallel spins (0.3 μB on Pd)", "energy_meV_per_magnetic_atom": 0}]}, "structure": {"cell": {"a": 11.932, "b": 3.075, "c": 6.32, "beta": 102.12}, "sites": [["Pd", "2a", 0, 0, 0], ["Pd", "2d", 0, 0.5, 0.5], ["Pd", "4i", 0.2486, 0, 0.7432], ["O", "4i", 0.1727, 0, 0.0763], ["O", "4i", 0.3298, 0, 0.4463], ["O", "4i", 0.4761, 0, 0.1852]], "relaxed_in": "r²SCAN", "starting_structure": "a calculated one from the Open Quantum Materials Database"}, "ground_state": {"method": "r²SCAN", "program": "dft", "energy_above_hull_meV_per_atom": 6}, "notes_on_the_results": {"notes": ["By their coarse meshes of k-points, the list's energies can be several meV off.", "The crystal lies 6 meV per atom above another structure of this formula, one from OQMD in space group Cmmm.", "Spins are parallel out to 3.07 Å, and opposed in all of the Pd3–Pd3 pairs at 3.44 Å and in all at 3.59 Å. The spins form alternating (1 0 −1) layers, 3.0 Å apart.", "This is the lowest state found from 12 collinear starts. The list's distances and energies, per magnetic atom, are from rougher runs with fewer k-points, on the structure relaxed from parallel spins. With the two compared states relaxed and with the full k-points, this state lies 40 meV per magnetic atom below parallel spins. The order that is lowest in the list has no final run to set against this one, so the pattern of the opposed spins is in doubt. The list leaves out further states, from −4.5 up. The atoms that count as magnetic here are half of the Pd."]}}